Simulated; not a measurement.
{"formula": "BaCa3Mg", "space_group": "Pm-3m", "property": "orbital make-up of the electronic states", "method": {"name": "r²SCAN, with Löwdin's projections of the states", "program": "our DFT code", "known_error": "In our tests on 61 crystals, our DFT code and VASP agreed within 0.05 eV on a centre and 1 point on a share nine times in ten, but another choice of orbitals often changes a share by 10 to 60% of itself, and typically moves a centre by 0.1 eV, or by 0.3 for an early metal's d and 0.7 for a metal's p."}, "notes": ["Our DFT code projects the states on free atoms' orbitals, made orthogonal by Löwdin's method, and our own script averages over energy, so counts and shares are approximate.", "A shell's centre is the mean energy of the middle 80% of its filled states, over all its element's atoms, and its marks are the means around their 10% and 90% points. Its count includes its share of the bonds, so a formally empty shell has one too.", "Energies are from the Fermi level, and states are counted down to −17 eV. A shell may have gaps between its marks, so its centre is a mean and needn't be a level. Weight in a distant band can pull a mark far out, and the centre too.", "Densities of states are of both spins, and are converged to about 5%, except beside narrow peaks and in dips. Those at the Fermi level are averaged over about 0.1 eV, so beside a steep edge they take in its tail.", "The rest of the states lies in shells that aren't named, such as most elements' outer s, or in no orbital, as between the atoms. Most metals' empty p shells aren't projected on, so their neighbours' counts and shares take in part of that weight.", "The empty d shells of Ba and Ca are projected on for the shares, and not for the counts.", "The d shells of Ba and Ca are wide enough to take in part of the neighbours' states, so their weight at the Fermi level can be too high.", "These states are calculated without spin–orbit coupling, which would split Ba 5p."], "caution": "The crystal's structure or ground state is in some doubt; see the notes after the results.", "structure": {"cell": {"a": 8.593}, "sites": [["Ba", "3c", 0, 0.5, 0.5], ["Ca", "1b", 0.5, 0.5, 0.5], ["Ca", "8g", 0.2217, 0.2217, 0.2217], ["Mg", "3d", 0.5, 0, 0]], "relaxed_in": "r²SCAN", "starting_structure": "a calculated one from the Alexandria database"}, "values": {"filled_shells": {"Ba 5p": {"electrons_per_atom": 6.0, "centre_eV": -14.4, "lower_mark_eV": -14.4, "upper_mark_eV": -14.3}}, "states_at_the_fermi_level_per_eV_per_atom": 0.98, "mean_states_per_eV_per_atom_in_ranges_from_the_fermi_level": {"−1.5 to 0 eV": 0.77, "−0.3 to 0 eV": 1.07, "0 to 0.3 eV": 0.9, "0 to 1.5 eV": 1.35}, "shares_at_the_fermi_level_percent": {"Ca 3d": 41, "Ba 5d": 26, "the rest": 33}, "states_at_the_fermi_level_per_eV_per_atom_of_its_element": {"Ba 5d": 1.27, "Ca 3d": 0.68}}, "ground_state": {"method": "r²SCAN", "program": "our DFT code", "energy_above_hull_meV_per_atom": 77, "magnetic_order": "ferromagnetic"}, "notes_on_the_results": {"notes": ["Within 1.5 eV of the Fermi level the density of states, per eV and atom and averaged over about 0.1 eV, is highest (1.86) at +0.80 eV. It stays above half of that from +0.28 to +1.48 eV. Within 1.5 eV of the Fermi level it is lowest (0.47) at −1.25 eV.", "The remaining notes are on the crystal's structure and ground state.", "DFT often gives a metal weak moments that the real one lacks, so this one's may not be real."]}, "run_times": {"this_property": ["Our DFT code, r²SCAN single point with density of states, 4 runs (15 atoms, 8×8×8 k-mesh for the density of states, spin-polarised): from 93 s (4×4×4 k-mesh) to 2.9 min (7×7×7 k-mesh) on 16 vCPUs (Intel Xeon), summing to 7.9 min.", "Of these, the runs added for the analysis of the shells (methods run: r²SCAN) used 71 vCPU-minutes.", "Of these, the runs added for the analysis of the Fermi level (methods run: r²SCAN) used 54 vCPU-minutes.", "A calculation may also rest on runs that weren't added for it."]}}